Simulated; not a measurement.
{"formula": "Cd(HF2)2", "space_group": "Fddd", "property": "effective masses", "method": {"name": "r²SCAN without spin–orbit coupling or phonons, as the bare bands' conductivity masses, averaged over each edge's carriers at 300 K", "program": "The DFT code and BoltzTraP2 26.3.1", "known_error": "We have no test on bands as narrow as its holes', whose masses depend strongly on the functional, and whose real carriers often hop as small polarons, while in our tests the electrons' masses of 12 semiconductors were 8% off HSE06's."}, "notes": ["A carrier's mass is the harmonic mean over directions.", "The distance to the next band is the least at one k-point, among the states within 0.1 eV of the edge.", "Coordinates of k are in the reciprocal axes of the conventional cell.", "The remaining notes are on the crystal's structure and ground state.", "The gap of a halide in r²SCAN is typically 25 to 35% too narrow, by our tests."], "values": {"electron_mass_mₑ": 0.51, "electron_masses_by_direction_mₑ": {"along b": 0.49, "along a": 0.5, "along c": 0.55}, "electron_density_of_states_mass_mₑ": 0.51, "effective_density_of_conduction_states_at_300_K_per_cm3": 9.1e+18, "conduction_bottom_at": "Γ", "distance_to_the_next_conduction_band_eV": 3.61, "hole_mass_mₑ": 7.7, "hole_masses_by_direction_mₑ": {"along b": 4.2, "along a": 10, "along c": 18}, "hole_density_of_states_mass_mₑ": 19, "effective_density_of_valence_states_at_300_K_per_cm3": 2e+21, "valence_top_at": "near k = (0, 0, 0.82)", "distance_to_the_next_valence_band_eV": 0.0}, "structure": {"origin_choice": 2, "cell": {"a": 5.516, "b": 9.991, "c": 10.383}, "sites": [["Cd", "8a", 0.125, 0.125, 0.125], ["H", "16g", 0.125, 0.125, 0.5049], ["F", "32h", 0.0361, 0.3041, 0.9924]], "relaxed_in": "r²SCAN", "starting_structure": "a calculated one, made by putting other elements into a structure from the Materials Project or the Crystallography Open Database and relaxing it with the learned potential PET-OMat"}, "ground_state": {"method": "r²SCAN", "program": "dft", "energy_above_hull_meV_per_atom": 0, "magnetic_order": "none"}, "run_times": {"this_property": ["r²SCAN single point with band energies, 2 runs (14 atoms, 4×4×4 k-mesh): 8 s (bands at 4 k-points) and 14 s (bands at 71 k-points) on 4 vCPUs (Intel Xeon).", "r²SCAN single point with band energies, 4 runs (14 atoms, 4×4×4 k-mesh): from 5 s (bands at 192 k-points) to 9 s (bands at 320 k-points) on 16 vCPUs (AMD EPYC), summing to 29 s.", "BoltzTraP2, band interpolation and Boltzmann transport (14 atoms, 9 bands, 513 irreducible k-points): 40 s on 4 vCPUs (AMD EPYC).", "Together these used 12 vCPU-minutes."]}}